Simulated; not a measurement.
{"formula": "BaNiS2", "space_group": "P4/nmm", "property": "magnetic ordering temperature, exchange couplings and magnons", "method": {"name": "r²SCAN linear response, with a classical Monte Carlo", "program": "The DFT code and UppASD 6.0.2"}, "notes": ["The spins are turned slightly, with all the electrons free to relax, and the energy is mapped on E = −Σ J e·e over pairs of unit vectors, so a positive J favours parallel spins.", "The model leaves out anisotropy, which can hold a collinear order against a small gain.", "The Curie–Weiss temperature is much rougher than an ordering temperature, and can have the wrong sign where couplings compete.", "A coupling's neighbours are the number of such pairs that an atom of its first site has, on average.", "The remaining notes are on the crystal's structure and ground state.", "Without a U, r²SCAN can turn an insulating sulfide or selenide with moments into a metal, as r²SCAN did GaV₄S₈ in our tests, though most such metals had no gap in HSE06 either.", "r²SCAN can give a metal moments that are too large, or that the real one lacks, and can choose the wrong order."], "caution": "Some of these results are doubtful; see the notes after them.", "values": {"neel_temperature_K": null, "mean_field_temperature_K": null, "curie_weiss_temperature_K": -308, "model_keeps_the_order": false, "magnon_bandwidth_meV": null, "mean_spins_with_what_they_induce_μB": {"Ni": 1.45}, "chief_couplings": [{"pair": "Ni–Ni", "distance_Å": 3.5, "neighbours": 2, "spins": "opposed", "J_meV": -14.5}, {"pair": "Ni–Ni", "distance_Å": 3.5, "neighbours": 2, "spins": "parallel", "J_meV": 0.4}, {"pair": "Ni–Ni", "distance_Å": 4.49, "neighbours": 4, "spins": "opposed", "J_meV": -14.8}, {"pair": "Ni–Ni", "distance_Å": 6.35, "neighbours": 2, "spins": "parallel", "J_meV": -10.6}, {"pair": "Ni–Ni", "distance_Å": 6.35, "neighbours": 2, "spins": "parallel", "J_meV": 2.9}, {"pair": "Ni–Ni", "distance_Å": 7.25, "neighbours": 8, "spins": "half opposed", "J_meV": 2.6}, {"pair": "Ni–Ni", "distance_Å": 8.89, "neighbours": 2, "spins": "parallel", "J_meV": 2.4}, {"pair": "Ni–Ni", "distance_Å": 9.64, "neighbours": 2, "spins": "parallel", "J_meV": 1.4}, {"pair": "Ni–Ni", "distance_Å": 9.64, "neighbours": 2, "spins": "opposed", "J_meV": 0.2}, {"pair": "Ni–Ni", "distance_Å": 10.04, "neighbours": 4, "spins": "opposed", "J_meV": 1.0}, {"pair": "Ni–Ni", "distance_Å": 10.04, "neighbours": 4, "spins": "opposed", "J_meV": 0.0}]}, "structure": {"origin_choice": 2, "cell": {"a": 4.489, "c": 8.888}, "sites": [["Ba", "2c", 0.25, 0.25, 0.3044], ["Ni", "2c", 0.25, 0.25, 0.9168], ["S", "2a", 0.75, 0.25, 0], ["S", "2c", 0.25, 0.25, 0.6578]], "relaxed_in": "r²SCAN", "starting_structure": "a measured one from the Crystallography Open Database"}, "measured": ["Measurements find no magnetic order, down to 2 K, by magnetisation measurements, on a powder (Schueller et al., Physical Review Materials, 2020)."], "ground_state": {"method": "r²SCAN", "program": "dft", "energy_above_hull_meV_per_atom": 22, "magnetic_order": "antiferromagnetic"}, "notes_on_the_results": {"notes": ["In this calculation it is a metal.", "All of one atom's couplings add up to: Ni +73.8 meV. In such a sum each counts as positive where it favours this order. The model fades them out between 12 and 24 Å, and each sum is of the faded ones, though the chief couplings are given whole. Pairs that the crystal's symmetry relates have different couplings in this order, which no Heisenberg model on a rigid lattice would give. One cause may be that the order strains the cell, so that the pairs' lengths differ from those listed by up to 0.02 Å. The couplings are therefore averaged, and then add up to: Ni +43.8 meV. In the model, parallel spins lie 62 meV per spin above this order, with the structure held.", "Cooled in UppASD, the model ends in a spiral or canted state, 3.0 meV per spin below this order. That gain is 12.1% of the cooled state's energy. In that state the Ni–Ni pairs at 3.50 Å that are parallel in this order have a mean cosine of −1.00, and the Ni–Ni pairs at 3.50 Å that are opposed in this order have a mean cosine of +0.71. That is for the averaged couplings. With those that were calculated, a small turn lowers this order's energy.", "In a classical Monte Carlo (UppASD) the cooled state orders at 89 K, against 193 K in mean field. Since that state isn't the collinear order that was calculated, neither of its temperatures is given as a value. Couplings from small turns may not hold so far from the calculated order, so they suggest only that turning some spins would lower it.", "The response is on a k-mesh of 256 points, with a smearing of 0.1 eV.", "A metal's distant couplings converge slowly. In our test on 142 metals of up to 16 atoms, by the force theorem, a k-mesh 1.5 times as fine, with the couplings faded out by 36 Å, changed the mean-field temperature by a median 1%. It changed those stiffnesses and magnon speeds that we would give as values by a median 3%, and one in ten by over 14%, and it reversed the order's stability against small turns in 9 of the metals.", "The remaining notes are on the crystal's structure and ground state.", "In its magnetic order, a distortion strains the crystal by up to 0.3%, which is averaged out in the structure that is given."]}, "run_times": {"this_property": ["r²SCAN single point (16 atoms, 36 k-points, spin-polarised, light settings): 23 s on 4 vCPUs (AMD EPYC).", "r²SCAN single point with exchange couplings (16 atoms, 256 k-points, spin-polarised): 2.9 min on 16 vCPUs (Intel Xeon).", "UppASD, classical Heisenberg Monte Carlo temperature scan with the model's ground state (4 spins and 1,256 couplings per cell, supercells of some thousands of spins): 7.7 min on 2 vCPUs (Intel Xeon).", "Together these used 64 vCPU-minutes."]}}